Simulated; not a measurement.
{"formula": "In2Te3", "space_group": "Cc", "property": "Seebeck coefficient against doping and temperature", "of": {"carriers": "electrons"}, "method": {"name": "Boltzmann equation at a constant relaxation time, on HSE06's bands with spin–orbit coupling, as our own script fitted them to its levels and r²SCAN's", "program": "The DFT code and BoltzTraP2 26.3.1", "known_error": "In our tests on 16 doped crystals with gaps under 1 eV in r²SCAN, it missed 66 measured coefficients by 20 μV/K in the median, and nine in ten by under 70."}, "notes": ["BoltzTraP2 interpolated the bands from 194 k-points that symmetry leaves distinct, and misses further points near the edges by about 2 meV.", "Each mass is that of one parabolic band with as many electrons and the same conductivity or Seebeck coefficient.", "The values without an axis are for grains of all orientations side by side. In so low a symmetry the axes are the conductivity's principal ones, which are found anew at each doping and temperature.", "While one sign of carrier conducts, the coefficient depends on how the relaxation time changes with energy, and not on its length. The second set of values has scattering in proportion to the density of states, which in doped crystals missed measurements by more, nearly always falling short, and sometimes had the wrong sign.", "Doping only moves the Fermi level in the static crystal's bands, which is crude at 10²¹ per cm³. Phonon drag and polarons are left out, and whether the crystal can be so doped or so heated isn't calculated.", "The remaining notes are on the crystal's structure and ground state.", "Without spin–orbit coupling, a narrow gap in r²SCAN+rVV10 of a compound of Sb, Te, Hg or Tl can be too wide as well as too narrow.", "With spin–orbit coupling a gap in r²SCAN+rVV10 is usually too narrow, so it needn't be nearer the real one than the gap without."], "caution": "Some of these results are doubtful; see the notes after them.", "values": {"net_doping_per_cm3": [1e+18, 1e+19, 1e+20, 1e+21], "seebeck_coefficient_microvolt_per_K": {"300 K": [-239, -86, -68, -53], "600 K": [-355, -188, -139, -91], "900 K": [-491, -312, -204, -119]}, "seebeck_coefficient_with_scattering_by_density_of_states_microvolt_per_K": {"300 K": [-180, -44, 14, 1], "600 K": [-270, -92, 28, 33], "900 K": [-352, -163, -12, 42]}, "seebeck_coefficient_by_axis_microvolt_per_K": {"best conducting": {"300 K": [-236, -76, -66, -59], "600 K": [-338, -188, -141, -95], "900 K": [-502, -323, -220, -122]}, "second": {"300 K": [-240, -92, -72, -57], "600 K": [-362, -172, -152, -96], "900 K": [-514, -334, -210, -122]}, "third": {"300 K": [-240, -93, -64, -36], "600 K": [-368, -204, -117, -74], "900 K": [-453, -273, -172, -106]}}, "conductivity_over_relaxation_time_1e18_per_ohm_m_s": {"300 K": [0.2, 1.8, 9.3, 46], "600 K": [0.16, 1.4, 8.2, 43], "900 K": [0.1, 0.95, 6.7, 39]}, "conductivity_over_relaxation_time_by_axis_1e18_per_ohm_m_s": {"best conducting": {"300 K": [0.23, 1.9, 11, 59], "600 K": [0.17, 1.5, 9.3, 54], "900 K": [0.11, 1.0, 7.5, 48]}, "second": {"300 K": [0.19, 1.7, 10, 51], "600 K": [0.16, 1.4, 9.1, 49], "900 K": [0.1, 0.99, 7.5, 44]}, "third": {"300 K": [0.18, 1.6, 6.7, 29], "600 K": [0.15, 1.4, 6.1, 26], "900 K": [0.095, 0.85, 5.0, 23]}}, "undoped_seebeck_coefficient_microvolt_per_K": {"600 K": -501, "900 K": -334}, "undoped_seebeck_coefficient_with_scattering_by_density_of_states_microvolt_per_K": {"600 K": -832, "900 K": -553}, "undoped_seebeck_coefficient_by_axis_microvolt_per_K": {"best conducting": {"600 K": -233, "900 K": -97}, "second": {"600 K": -633, "900 K": -418}, "third": {"600 K": -760, "900 K": -560}}, "undoped_conductivity_over_relaxation_time_1e18_per_ohm_m_s": {"600 K": 0.00012, "900 K": 0.006}, "undoped_conductivity_over_relaxation_time_by_axis_1e18_per_ohm_m_s": {"best conducting": {"600 K": 0.00014, "900 K": 0.007}, "second": {"600 K": 0.00011, "900 K": 0.0058}, "third": {"600 K": 9.3e-05, "900 K": 0.0052}}, "undoped_carriers_of_each_sign_per_cm3": {"600 K": 550000000000000.0, "900 K": 4.3e+16}, "fermi_level_above_the_conduction_band_bottom_eV": {"300 K": [0.0, 0.11, 0.31, 0.48], "600 K": [-0.07, 0.07, 0.26, 0.47], "900 K": [-0.2, -0.02, 0.19, 0.44]}, "conductivity_mass_in_electron_masses": {"300 K": [0.14, 0.16, 0.3, 0.61], "600 K": [0.18, 0.2, 0.35, 0.66], "900 K": [0.28, 0.3, 0.42, 0.73]}, "seebeck_mass_in_electron_masses": {"300 K": [0.13, 0.14, 0.5, 1.8], "600 K": [0.17, 0.2, 0.59, 1.6], "900 K": [0.33, 0.37, 0.72, 1.5]}, "highest_power_factor_over_relaxation_time_1e10_W_per_m_K2_s": {"300 K": 14, "600 K": 36, "900 K": 55}, "doping_at_that_power_factor_per_cm3": {"300 K": 7e+20, "600 K": 8e+20, "900 K": 8e+20}, "seebeck_coefficient_at_that_power_factor_microvolt_per_K": {"300 K": -63, "600 K": -101, "900 K": -128}, "with_a_coefficient_of_at_least_100_microvolt_per_K": {"highest_power_factor_over_relaxation_time_1e10_W_per_m_K2_s": {"300 K": 1.5}, "doping_at_that_power_factor_per_cm3": {"300 K": 5e+18}, "seebeck_coefficient_at_that_power_factor_microvolt_per_K": {"300 K": -129}}, "gap_of_these_bands_eV": 1.03}, "structure": {"cell": {"a": 13.137, "b": 7.614, "c": 8.373, "beta": 120.33}, "sites": [["In", "4a", 0, 0.0663, 0], ["In", "4a", 0.1612, 0.4068, 0.4978], ["Te", "4a", 0.0127, 0.4236, 0.1094], ["Te", "4a", 0.2194, 0.0806, 0.6531], ["Te", "4a", 0.3605, 0.3752, 0.1109]], "relaxed_in": "r²SCAN+rVV10", "starting_structure": "a calculated one from the Open Quantum Materials Database"}, "ground_state": {"method": "r²SCAN+rVV10", "program": "dft", "energy_above_hull_meV_per_atom": 7, "magnetic_order": "none"}, "notes_on_the_results": {"notes": ["The bands are r²SCAN's, corrected by a fit to HSE06's own levels at 49 k-points. Near the edges the fit misses a point that is left out of it by about 12 meV, on average.", "The bands have a gap of 1.03 eV, against a gap of 0.75 eV in r²SCAN with spin–orbit coupling.", "Within 0.3 eV of their bottom, the conduction bands have minima at Γ (one valley) and at Γ (one valley, 0.22 eV higher).", "The undoped values hang on the gap, and the coefficient above all on the assumption that electrons and holes have the same relaxation time. At 600 and 900 K they hold only for a perfect crystal, since a real one's defects can outnumber so few carriers. At 600 K the coefficient can be tens of μV/K off, since the sums count no state over 18 kT from the Fermi level. At 300 K the gap is too wide for the sums to give them.", "The highest power factor is sought among the dopings of 10¹⁷ to 10²¹ per cm³ that give the coefficient the carriers' own sign, and leave the Fermi level within 0.5 eV of the gap. At 300 K its coefficient is under 100 μV/K in size, so the carriers' own conduction of heat would leave a poor thermoelectric.", "The remaining notes are on the crystal's structure and ground state.", "The crystal lies 7 meV per atom above another structure of this formula, one from our own calculations in space group Cc too but with its atoms arranged differently."]}, "run_times": {"this_property": ["r²SCAN single point, 2 runs (10 atoms): 13 s (3×3×3 k-mesh) and 37 s (5×5×5 k-mesh) on 4 vCPUs (AMD EPYC).", "r²SCAN single point with band energies (10 atoms, 64 k-points, bands at 116 k-points): 25 s on 16 vCPUs (AMD EPYC).", "r²SCAN single point with band energies (10 atoms, 64 k-points, bands at 5 k-points): 23 s on 4 vCPUs (AMD EPYC).", "r²SCAN+SOC single point with band energies, 8 runs (10 atoms, 60 k-points): from 20 s (bands at 5 k-points) to 55 s (bands at 63 k-points) on 16 vCPUs (AMD EPYC), summing to 5.1 min.", "Gaussian-process model of a hybrid's correction to the bands, 4 runs: 1 to 2 s each on 4 vCPUs (Intel Xeon), summing to 6 s.", "HSE06+SOC single point with band energies, 4 runs (10 atoms, 16 k-points, light settings): from 80 s (bands at 9 k-points) to 2.8 min (bands at 12 k-points) on 32 vCPUs, summing to 7.6 min.", "BoltzTraP2, band interpolation and Boltzmann transport (10 atoms, 16 bands, 194 irreducible k-points): 16 s on 4 vCPUs (Intel Xeon).", "BoltzTraP2, band interpolation and search for valleys (10 atoms, 16 bands, 194 irreducible k-points): 11 s on 4 vCPUs (Intel Xeon).", "Together these used 5.7 vCPU-hours."]}}